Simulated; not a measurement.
{"formula": "SrCu4Ge2", "space_group": "Cmmm", "property": "electric field gradients and quadrupole couplings", "method": {"name": "r²SCAN", "program": "dft", "known_error": "In our tests on 74 crystals, 83 quadrupole couplings of various elements lay typically 10% from the measured ones, and within 25% four times in five, though small ones can be far off."}, "notes": ["The gradients are for atoms at rest. Vzz is the tensor's principal value of largest size. A coupling is the size of eQVzz/h, for the isotope's tabulated quadrupole moment Q (Stone, IAEA, INDC(NDS)-0833, 2021). A site's number counts its element's sites in the structure's order."], "caution": "Some of these results are doubtful; see the notes after them.", "values": {"sites": {"Sr": {"Vzz_1e21_V_per_m2": 0.4, "asymmetry": 0.8, "isotope": "87Sr", "quadrupole_coupling_size_MHz": 2.96, "highest_NQR_line_MHz": 0.467}, "Cu1": {"Vzz_1e21_V_per_m2": -1.09, "asymmetry": 0.05, "Vzz_axis": "along c", "isotope": "63Cu", "quadrupole_coupling_size_MHz": 5.82, "highest_NQR_line_MHz": 2.91}, "Cu2": {"Vzz_1e21_V_per_m2": -1.19, "asymmetry": 0.47, "Vzz_axis": "along a", "isotope": "63Cu", "quadrupole_coupling_size_MHz": 6.35, "highest_NQR_line_MHz": 3.29}, "Ge": {"Vzz_1e21_V_per_m2": 10.2, "asymmetry": 0.04, "isotope": "73Ge", "quadrupole_coupling_size_MHz": 48.1, "highest_NQR_line_MHz": 8.02}}}, "structure": {"cell": {"a": 4.174, "b": 13.263, "c": 4.203}, "sites": [["Sr", "2a", 0, 0, 0], ["Cu", "4i", 0, 0.3044, 0], ["Cu", "4j", 0, 0.1953, 0.5], ["Ge", "4j", 0, 0.3961, 0.5]], "relaxed_in": "r²SCAN", "starting_structure": "a calculated one from the Alexandria database"}, "ground_state": {"method": "r²SCAN", "program": "dft", "energy_above_hull_meV_per_atom": 64, "magnetic_order": "none"}, "notes_on_the_results": {"notes": ["By Löwdin's projections, Cu1's d orbitals hold 9.76 electrons, and dxy + dx²−y² − (dxz + dyz)/2 − dz² is +0.05, with z along the axis of Vzz; Cu2's d orbitals hold 9.73 electrons, and dxy + dx²−y² − (dxz + dyz)/2 − dz² is +0.04, with z along the axis of Vzz. These counts move charge from anions to cations, so they compare only between sites with like neighbours, and to about 0.03 electron. A positive imbalance makes Vzz more positive, but uneven p orbitals, which aren't counted, often outweigh it.", "At Sr and Ge, a coarser mesh of k-points may change the gradient by up to a quarter, or by 0.04 × 10²¹ V/m² where it is small."]}, "run_times": {"this_property": ["r²SCAN single point with electric field gradients, 2 runs (7 atoms): 12 s (1,500 k-points) and 24 s (3,600 k-points) on 16 vCPUs (AMD EPYC).", "r²SCAN single point (7 atoms, 768 k-points): 36 s on 4 vCPUs (AMD EPYC).", "Together these used 12 vCPU-minutes."]}}